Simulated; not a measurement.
{"formula": "Ba3Pd2Zn4", "space_group": "C2/m", "property": "Bader charges", "method": {"name": "r²SCAN, with Bader's analysis of the density", "program": "our DFT code", "known_error": "In our tests on over 100 crystals, our DFT code's and VASP's mean charges of an element differed by 0.01 e in the median, and by about 0.3 e at most, in perchlorates, where our DFT code's match a calculation with all the electrons."}, "notes": ["Sites are numbered by element in the order of the structure's list, and are given only where an element's atoms differ by 0.05 e or more.", "A Bader charge is not an oxidation state: in a salt it's usually smaller, and in an alloy it also counts how the atoms share the space.", "Our own script averages the atoms' charges, and gives any maximum of the density on a bond between two like atoms of a non-metal or metalloid to those atoms.", "Electrons between the atoms, as in an electride, count as an atom's unless the density has a maximum there."], "structure": {"cell": {"a": 12.169, "b": 4.474, "c": 9.132, "beta": 100.37}, "sites": [["Ba", "2a", 0, 0, 0], ["Ba", "4i", 0.3315, 0, 0.3404], ["Pd", "4i", 0.3883, 0, 0.7243], ["Zn", "4i", 0.0536, 0, 0.3802], ["Zn", "4i", 0.2772, 0, 0.9401]], "relaxed_in": "r²SCAN", "starting_structure": "a calculated one from the Alexandria database"}, "values": {"mean_charges_e": {"Ba": 1.2, "Pd": -1.09, "Zn": -0.35}, "charges_of_unlike_sites_e": {"Zn1": -0.29, "Zn2": -0.42}, "mean_basin_volumes_Å3": {"Ba": 28.8, "Pd": 30.2, "Zn": 24.4}}, "ground_state": {"method": "r²SCAN", "program": "our DFT code", "energy_above_hull_meV_per_atom": 33, "magnetic_order": "none"}, "run_times": {"this_property": ["Our DFT code, r²SCAN single point with Bader charges (9 atoms, 384 k-points): 18 s on 16 vCPUs (AMD EPYC)."]}}